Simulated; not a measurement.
{"formula": "Yb3Cu4Ge4", "space_group": "Immm", "property": "relaxed structure and formation energy", "method": {"name": "r²SCAN", "program": "our DFT code", "known_error": "On alloys and other crystals with few anions or none in our tests, it missed measured formation enthalpies by 0.05 eV per atom and volumes by 1.5% on average."}, "notes": ["A learned potential took the relaxation's first steps, and DFT finished it. No distortion of lower symmetry was looked for, except any that an order of spins or orbitals brings, so the crystal may be unstable against one.", "The values with spin–orbit coupling rest on a further run, with no atom moved and the spins started along c. All the others leave it out. In our tests on six compounds, our DFT code and VASP differed by 0.01 eV per atom on average in the coupling's effect on the formation energy.", "The hull is built from a list of measured and predicted phases of these elements, in the same method. Most of those were relaxed by a learned potential and then loosely by DFT, which in a few left the potential's cell as it was.", "In our tests the cohesive energies of 22 transition metals missed by 0.4 eV per atom on average, and a compound carries its elements' errors in proportion.", "The states at the Fermi level are averaged over about 0.1 eV.", "A label such as Yb1 counts that element's sites, in the structure's order.", "The formation energy is relative to fcc Yb, fcc Cu and diamond Ge.", "Our list of phases has no other structure of this formula, so none was compared.", "r²SCAN binds trivalent Yb too weakly, by about 0.6 eV for each Yb atom beyond its usual error, and divalent YbCl₂ by 0.4, in our tests against measurement. It also puts Yb's filled 4f levels too high, which narrows the gap of a compound of divalent Yb or closes it."], "caution": "Some of these results are doubtful; see the notes after them.", "values": {"formation_energy_eV_per_atom": -0.553, "energy_above_hull_meV_per_atom": 6, "cohesive_energy_eV_per_atom": 3.93, "band_gap_eV": 0.0, "states_at_fermi_level_per_eV_per_atom": 1.28, "unenhanced_sommerfeld_coefficient_mJ_per_K2_per_mol_of_atoms": 3.01, "density_g_per_cm3": 9.24, "volume_Å3_per_atom": 17.37, "magnetic_order": "ferromagnetic", "kind_of_order_is_decided_in_this_method": false, "net_moment_μB_per_formula_unit": 1.02, "formation_energy_with_spin_orbit_eV_per_atom": -0.575, "band_gap_with_spin_orbit_eV": 0.0, "states_at_fermi_level_with_spin_orbit_per_eV_per_atom": 1.62, "dimensions_of_bonding": 3, "is_polar": false, "nearest_neighbours_Å": {"Cu–Ge": 2.47, "Yb–Ge": 2.94}, "neighbours": {"Yb1": "6 Ge (4 at 2.94 and 2 at 3.01 Å) and 8 Cu at 3.37 Å", "Yb2": "6 Ge (2 at 2.96 and 4 at 3.02 Å), 6 Cu (4 at 2.99 and 2 at 3.04 Å) and 1 Yb at 3.56 Å [2 more Ge at 3.54 Å]", "Cu": "4 Ge (1 at 2.47, 2 at 2.53 and 1 at 2.59 Å), 1 Cu at 2.50 Å and 5 Yb (2 at 2.99, 1 at 3.04 and 2 at 3.37 Å) [2 more Cu at 3.16 Å]", "Ge1": "2 Cu at 2.47 Å, 1 Ge at 2.50 Å and 6 Yb (2 at 2.94 and 4 at 3.02 Å)", "Ge2": "6 Cu (4 at 2.53 and 2 at 2.59 Å) and 3 Yb (2 at 2.96 and 1 at 3.01 Å) [2 more Yb at 3.54 Å]"}, "lowest_mixture_of_other_formulas": [{"formula": "YbCuGe", "space_group": "Pnma", "share_of_atoms": 0.545, "formation_energy_eV_per_atom": -0.626, "structure_is_from": "Alexandria"}, {"formula": "YbCu2Ge2", "space_group": "I4/mmm", "share_of_atoms": 0.455, "formation_energy_eV_per_atom": -0.478, "structure_is_from": "the Materials Project"}], "energy_above_that_mixture_meV_per_atom": 6}, "structure": {"cell": {"a": 4.177, "b": 6.644, "c": 13.774}, "sites": [["Yb", "2a", 0, 0, 0], ["Yb", "4j", 0.5, 0, 0.3707], ["Cu", "8l", 0, 0.3117, 0.3306], ["Ge", "4h", 0, 0.1881, 0.5], ["Ge", "4i", 0, 0, 0.2182]], "relaxed_in": "r²SCAN", "before_relaxation": {"source": "a calculated one from the Materials Project", "space_group": "Immm", "cell": {"a": 4.224, "b": 6.666, "c": 13.793}, "sites": [["Yb", "2a", 0, 0, 0], ["Yb", "4j", 0.5, 0, 0.3691], ["Cu", "8l", 0, 0.3098, 0.3296], ["Ge", "4h", 0, 0.1856, 0.5], ["Ge", "4i", 0, 0, 0.2178]]}}, "notes_on_the_results": {"notes": ["The relaxed crystal is itself among the listed phases, one from the Materials Project, and the Materials Project or the COD lists a sample in its space group.", "The magnetic order is undecided, since the lowest states are too close to rank with confidence. DFT often gives a metal weak moments that the real one lacks, so this one's may not be real.", "Spin–orbit coupling's change in the states at the Fermi level is so large that it may come from a sharp peak in the density of states, and is then unreliable."]}, "run_times": {"relaxation_and_ground_state": ["Our DFT code, r²SCAN single point, 5 runs (11 atoms): from 30 s (200 k-points, light settings) to 6.0 min (48 k-points, spin-polarised) on 4 vCPUs (AMD EPYC), summing to 18 min.", "Our DFT code, r²SCAN single point, 12 runs (spin-polarised): from 53 s (11 atoms, 200 k-points, light settings) to 47 min (22 atoms, 120 k-points, light settings) on 16 vCPUs (AMD EPYC), summing to 2.3 h.", "Our DFT code, r²SCAN single point, 2 runs (22 atoms, 240 k-points, spin-polarised): 15 to 20 min each on 32 vCPUs (AMD EPYC).", "Our DFT code, r²SCAN relaxation (11 atoms, 192 k-points, spin-polarised, 6 steps): 7.6 min on 16 vCPUs (AMD EPYC).", "Our DFT code, r²SCAN single point, with its SCF unconverged (11 atoms, 200 k-points, spin-polarised, light settings): 6.9 min on 4 vCPUs (AMD EPYC).", "Our DFT code, r²SCAN single point, with its SCF unconverged (22 atoms, 240 k-points, spin-polarised): 4.3 min on 16 vCPUs (AMD EPYC).", "Our DFT code, r²SCAN single point with band energies (11 atoms, 480 k-points, bands at 193 k-points, spin-polarised): 8.2 min on 16 vCPUs (AMD EPYC).", "Our DFT code, r²SCAN single point with density of states (11 atoms, 135 k-points, 1,080-point k-mesh for the density of states, spin-polarised): 76 s on 16 vCPUs (AMD EPYC).", "Our DFT code, r²SCAN+SOC single point with density of states (11 atoms, 135 k-points, 1,080-point k-mesh for the density of states): 8.2 min on 16 vCPUs (AMD EPYC).", "Together these used 65 vCPU-hours."]}}